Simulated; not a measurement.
{"formula": "Rb3Al2Bi3", "space_group": "Cmcm", "property": "refractive index and optical absorption", "method": {"name": "r²SCAN with spin–orbit coupling, by independent particles, with the shift that would give HSE06's gap without the coupling, and without excitons, local fields or phonons", "program": "dft", "known_error": "In our tests it missed 15 measured gaps of compounds of Tl, Pb or Bi by 0.4 eV on average, mostly too low, and eight refractive indices were 4% too high."}, "notes": ["Each transition is smeared by 0.1 eV, which limits how well an onset is placed.", "The remaining notes are on the crystal's structure and ground state.", "The ground state's two gaps alone don't show whether spin–orbit coupling has inverted the bands.", "Without spin–orbit coupling, the gap in r²SCAN+rVV10 of a compound of Pb, Bi or Po can be far wider than the real one, as it is in PbTe and Bi₂Te₃.", "With spin–orbit coupling a gap in r²SCAN+rVV10 is usually too narrow, unless the bands are inverted, so it needn't be nearer the real one than the gap without."], "structure": {"cell": {"a": 21.834, "b": 8.144, "c": 6.974}, "sites": [["Rb", "4c", 0, 0.141, 0.25], ["Rb", "8g", 0.1777, 0.8221, 0.25], ["Al", "8e", 0.4197, 0, 0], ["Bi", "4c", 0, 0.6878, 0.25], ["Bi", "8g", 0.1505, 0.32, 0.25]], "relaxed_in": "r²SCAN+rVV10", "starting_structure": "a guess, made by putting other elements into another crystal's structure, and relaxing or resizing it with learned potentials"}, "values": {"refractive_index_at_long_wavelengths": 3.23, "electronic_permittivity": 10.4, "refractive_index_at_589_nm": 3.26, "refractive_index_at_589_nm_by_polarisation": {"along a": 3.4, "along b": 3.13, "along c": 3.37}, "birefringence_at_long_wavelengths": 0.931, "birefringence_at_589_nm": 0.266, "abbe_number": null, "onset_of_direct_absorption_at_1_per_μm_eV": 0.84, "onset_above_band_gap_eV": 0.11, "onset_of_direct_absorption_at_10_per_μm_eV": 1.61, "direct_absorption_at_589_nm_per_μm": 32, "efficiency_of_an_ideal_solar_cell_0.5_μm_thick_by_direct_absorption_percent": 21.7}, "ground_state": {"method": "r²SCAN+rVV10", "program": "dft", "energy_above_hull_meV_per_atom": 0, "magnetic_order": "none"}, "notes_on_the_results": {"notes": ["Every transition is moved up by 0.21 eV, which without the coupling would make the least direct gap 0.85 eV, as in HSE06. The coupling narrows r²SCAN's least direct gap by 0.01 eV, to 0.63 eV, which the shift makes 0.84 eV. It narrows r²SCAN's band gap by 0.12 eV, and the same change turns the 0.85 eV in HSE06 into 0.73 eV.", "Some polarisation reaches 1 per μm at 0.84 eV, and at 1.09 eV all of them do, a spread of 0.25 eV. By axis, it is first reached at 0.95 eV along a, 1.09 eV along b and 0.84 eV along c.", "Up to 8 eV, the mean ε₂, smoothed by 0.1 eV, has peaks of 9.9 at 2.0 eV, 10 at 3.0 eV and 10 at 3.9 eV.", "Light of 589 nm lies above the direct gap, so the index there is the real part of a complex one, which we haven't tested and which can change fast with the wavelength. The mean index doesn't rise from 656 nm to 486, where it is 3.72 and 3.07, so it has no Abbe number.", "Sunlight (AM1.5G) offers 58.8 mA/cm² above the band gap of 0.73 eV, of which a film 500 nm thick on a mirror, with no reflection at its front, absorbs 52.2 by direct transitions. With only the radiative loss of a perfect absorber with that gap, a film's efficiency would be 21.7%.", "Without the coupling, by the same functional and shift, absorption would reach 1 per μm at 0.88 eV, which is 0.03 eV above its band gap of 0.85 eV; the spread between polarisations would be 0.73 eV; at 589 nm the absorption would be 25 per μm and the index 3.88; a film's efficiency would be 26.6%."]}, "run_times": {"this_property": ["r²SCAN single point, 2 runs (16 atoms): 15 s (80 k-points) and 20 s (24 k-points) on 4 vCPUs.", "r²SCAN single point with band energies (16 atoms, 36 k-points, bands at 63 k-points): 10 s on 16 vCPUs (AMD EPYC).", "r²SCAN single point with band energies (16 atoms, 36 k-points, bands at 4 k-points): 12 s on 4 vCPUs (AMD EPYC).", "HSE06 single point with band energies (16 atoms, 32 k-points, bands at 4 k-points): 31 s on 32 vCPUs (Intel Xeon).", "r²SCAN+SOC single point with band energies (16 atoms, 24 k-points, with a search for the band edges over many further k-points): 30 s on 16 vCPUs (Intel Xeon).", "r²SCAN+SOC ground state and band symmetries (16 atoms, 4×4×4 k-mesh): 3.0 min on 16 vCPUs (Intel Xeon).", "r²SCAN+SOC single point with independent-particle optics (16 atoms, 90 k-points, 720-point k-mesh for the optics, 364 bands): 7.6 min on 16 vCPUs (AMD EPYC).", "r²SCAN single point with independent-particle optics (16 atoms, 90 k-points, 720-point k-mesh for the optics, 182 bands): 55 s on 16 vCPUs (AMD EPYC).", "r²SCAN single point with independent-particle optics (16 atoms, 75 k-points, 182 bands, k·p interpolation between the k-points): 78 s on 4 vCPUs (AMD EPYC).", "Together these used 3.7 vCPU-hours."]}}